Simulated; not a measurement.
{"title": "The resistivity that dilute Zn adds to Ag", "method": "Plane-wave PAW DFT in our DFT code, at 570 eV with a Fermi–Dirac smearing of 0.1 eV. In a small cell of 64 sites, r²SCAN relaxed each defect from one or more shaken starts with no symmetry, and the lowest end was searched for lower electronic and magnetic states in each functional but LAK, which is run without spin, and only where r²SCAN finds no moment. A moment that gains under 0.01 eV is dropped. That form, and up to two within 0.2 eV of it, were then relaxed with their symmetry held in a large cell of 216 sites at the crystal's own lattice, which chose between them. The resistivity is that of a lone defect in the infinite metal, to all orders in the large cell's self-consistent potential (on 4×4×4 k-points), and is averaged over its equivalent sites and orientations. One at.% is one defect for each 100 of the crystal's atoms. PBEsol, RPBE and LAK take the same structure, scaled to their own volume of the crystal. It's the cold, dilute limit, with no phonons, clusters or Kondo effect, and with no spin–orbit coupling unless that is named.", "our tests": "In our r²SCAN tests on about ten symmetric defects in six good metals, a denser mesh or a smearing of 0.04 eV changed the resistivity by at most 2%, and a cell of half the size by at most 4% (or 5% for one very weak scatterer). On 28 impurities' places, about twice as many fresh starts of the same kinds found nothing lower by more than about 0.01 eV, but other kinds of start often did. The functionals' spread is no bound on the error. Where H, B, C, N, O, F, P, S, Cl or Ar stands for a host atom, it was also searched from farther off that site. That found a lower form or pair at about one site in five, as their records say. Other guests had that search only in a few roomy hosts. About 600 of the searched sites also had a wider search in VASP, which led to a still lower form or pair at about 4% of them, so some of the rest probably have one too.", "lab check": "This method passed its lab check on elemental metals. The main method differed from the measured residual resistivities of 67 solutes and vacancies, in 12 elemental metals, by 30% on average, where our limit for passing is 35%. The 6 vacancies were off by a factor of 1.6 on average (5 too high), and the 12 solutes in cobalt by a factor of 1.6 on average (11 too low). The worst was a magnetic solute, too low by a factor of 4.9 in r²SCAN, but within a quarter in three other functionals. The main method differed from 6 less certain values, among them Ru's only two, by a factor of 2.3 on average. We found no measurement for Rh, Ir or a compound.", "host": {"formula": "Ag", "structure": "fcc", "space group": "Fm-3m (225)", "a, b and c in r²SCAN, Å": [4.105, 4.105, 4.105]}, "defects": [{"defect": "Zn on the Ag site", "the added resistivity in the dilute limit, in µΩ·cm per at.%, as a mean over directions": {"r²SCAN": 0.659, "PBEsol": 0.586, "RPBE": 0.681, "LAK": 0.842}, "the methods' range, as % of their mean": 37, "that resistivity from the small cell, in r²SCAN": {"relaxed": 0.642, "with the host's atoms left on their sites": 0.579}, "the relaxed defect, in r²SCAN": {"nearest atoms' distances from it, Å (and those of their sites in the perfect crystal)": ["12 Ag at 2.87 (2.90)"], "largest move of a host atom, Å": 0.03, "swelling of the crystal at a fixed number of sites, Å³, from the stress": -3.3, "Bader charge, e": 0.32}, "search": {"starts": 1}}], "series": ["The resistivity of Zn in place of an atom in conductors for wiring", "The resistivity of foreign atoms on the Ag site of Ag"], "structures, in r²SCAN": {"crystal": {"primitive vectors, Å": [[0.0, 2.0523, 2.0523], [2.0523, 0.0, 2.0523], [2.0523, 2.0523, 0.0]], "atoms, Å": ["Ag 0 0 0"], "supercell, in primitive vectors": [[6, 0, 0], [0, 6, 0], [0, 0, 6]]}, "Zn on the Ag site": {"place in the crystal, Å": [0.0, 0.0, 0.0], "nearest atoms, from there": ["Zn 0 0 0", "Ag 2.032 2.032 0", "Ag -2.032 -2.032 0", "Ag 2.032 0 2.032", "Ag 0 -2.032 2.032", "Ag -2.032 0 -2.032", "Ag 0 2.032 -2.032", "Ag 0 2.032 2.032", "Ag -2.032 0 2.032", "Ag -2.032 2.032 0", "Ag 0 -2.032 -2.032", "Ag 2.032 0 -2.032", "Ag 2.032 -2.032 0", "Ag 0 0 4.112", "Ag 0 4.112 0", "Ag -4.112 0 0", "Ag 4.112 0 0", "Ag 0 -4.112 0", "Ag 0 0 -4.112"]}}, "run_times": ["r²SCAN relaxation of the perfect crystal in our DFT code (1 atoms): 7 s on 8 vCPUs (AMD EPYC).", "r²SCAN relaxations from several starts, without symmetry, in our DFT code (64 atoms): 355 s on 16 vCPUs (AMD EPYC).", "r²SCAN search for lower electronic states in our DFT code (64 atoms): 256 s on 16 vCPUs (AMD EPYC).", "PBEsol stresses of the perfect crystal, for its volume, in our DFT code (1 atoms): 8 s on 8 vCPUs (AMD EPYC).", "PBEsol search for lower electronic states in our DFT code (64 atoms): 107 s on 16 vCPUs (AMD EPYC).", "RPBE stresses of the perfect crystal, for its volume, in our DFT code (1 atoms): 8 s on 8 vCPUs (AMD EPYC).", "RPBE search for lower electronic states in our DFT code (64 atoms): 115 s on 16 vCPUs (AMD EPYC).", "r²SCAN relaxation in our DFT code (216 atoms): 85 s on 16 vCPUs (AMD EPYC).", "r²SCAN residual resistivity in our DFT code, in which at least one calculation stopped for want of memory: 278 s on 16 vCPUs (AMD EPYC).", "r²SCAN residual resistivity in our DFT code (216 atoms): 25 s on one H200.", "PBEsol residual resistivity in our DFT code, in which at least one calculation stopped for want of memory: 233 s on 16 vCPUs (AMD EPYC).", "PBEsol residual resistivity in our DFT code (216 atoms): 24 s on one H200.", "RPBE residual resistivity in our DFT code, in which at least one calculation stopped for want of memory: 198 s on 16 vCPUs (AMD EPYC).", "RPBE residual resistivity in our DFT code (216 atoms): 28 s on one H200.", "LAK stresses of the perfect crystal, for its volume, in our DFT code (1 atoms): 7 s on 8 vCPUs (AMD EPYC).", "LAK residual resistivity in our DFT code, in which at least one calculation stopped for want of memory: 139 s on 16 vCPUs (AMD EPYC).", "LAK residual resistivity in our DFT code (216 atoms): 26 s on one H200.", "r²SCAN residual resistivity in our DFT code, 2 runs (64 atoms): 28 to 29 s each on 16 vCPUs (AMD EPYC).", "r²SCAN single point on the perfect supercell in our DFT code, 2 runs (64 to 216 atoms): 25 to 53 s each on 16 vCPUs (AMD EPYC, Intel Xeon).", "PBEsol single point on the perfect supercell in our DFT code (216 atoms): 50 s on 16 vCPUs (AMD EPYC).", "RPBE single point on the perfect supercell in our DFT code (216 atoms): 50 s on 16 vCPUs (AMD EPYC).", "r²SCAN stresses of the perfect crystal, for its volume, in our DFT code (1 atoms): 6 s on 8 vCPUs (AMD EPYC)."]}